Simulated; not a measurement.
{"formula": "Fe2Co", "space_group": "P-3m1", "property": "magnetocrystalline anisotropy and orbital moments", "method": {"name": "r²SCAN with spin–orbit coupling, in the projected form, by second variation, summed by tetrahedra", "program": "dft", "known_error": "On 20 ferromagnetic metals in our tests, given their measured structures and orders, it had the measured easy direction for 16 and the anisotropy constant within a factor of two for 10, but another order can reverse its sign. r²SCAN has no unique form for spins that can tilt. On 60 random magnets with small cells, in the DFT code but with smearing, older PAW data and coarser k-meshes, the spin–orbit part in its multicollinear form, which we trust less, differed from the projected form's by a median of 21%, and had the other sign for 6. In the projected form, second variation came within 10% of self-consistent runs for 56 of the 58 of those that had both."}, "notes": ["The anisotropy field is 2K/M, the magnetic hardness is √(K/μ₀M²), and the bound on the energy product is for a coercivity as large as that field.", "The anisotropy is for 0 K, and includes the dipolar energy. We haven't tested the orbital moments against measurements.", "An element's sites are numbered as they come in the structure.", "The remaining notes are on the crystal's structure and ground state.", "r²SCAN puts the magnetic metals Cr, Fe and Co too low in energy beside many of their compounds, so one that has been made can seem unstable, most of all where that element is among its competing phases.", "r²SCAN can give a metal moments that are too large, or that the real one lacks, and can choose the wrong order."], "structure": {"cell": {"a": 4.01, "c": 4.918}, "sites": [["Fe", "1a", 0, 0, 0], ["Fe", "1b", 0, 0, 0.5], ["Fe", "2d", "1/3", "2/3", 0.1673], ["Co", "2d", "1/3", "2/3", 0.667]], "relaxed_in": "r²SCAN", "starting_structure": "a calculated one from the Alexandria database"}, "values": {"anisotropy_constant_MJ_per_m3": 0.15, "anisotropy_energy_meV_per_magnetic_atom": 0.011, "easy_axis": "c", "direction_is_clear_of_the_k_point_error": true, "anisotropy_field_T": 0.15, "magnetic_hardness_parameter": 0.18, "bound_on_the_energy_product_kJ_per_m3": 281, "spin_magnetisation_T": 2.45, "orbital_moments_μB": {"spins along c": {"Fe1": 0.049, "Fe2": 0.052, "Fe3": 0.049, "Co": 0.069}, "spins along a": {"Fe1": 0.05, "Fe2": 0.052, "Fe3": 0.049, "Co": 0.069}}}, "measured": ["Measured on Fe2Co (phase not stated): saturation magnetisation 2.43 T (298 K, saturation induction, approximate composition)."], "ground_state": {"method": "r²SCAN", "program": "dft", "energy_above_hull_meV_per_atom": 6, "magnetic_order": "ferromagnetic"}, "notes_on_the_results": {"notes": ["Spin–orbit coupling is added to the collinear state by second variation. In r²SCAN the spin moments within atomic spheres are Fe1 2.60, Fe2 2.95, Fe3 2.92, Co 1.91 μB. The magnetic atoms are taken to be those of Fe1, Fe2, Fe3 and Co.", "The easy axis is c. Spins at right angles to it, along a, cost 0.0107 meV per magnetic atom more, so K = 0.150 MJ/m³, to within about 0.017 from the k-points and how they are summed.", "In meV per magnetic atom, the energy along a less that along c is made of +0.0094 from spin–orbit coupling in second variation with smearing, +0.0013 from removing the smearing and +0.0000 from the dipolar fields between the atoms (without a sample's shape). Half the change in each element's spin–orbit energy is Fe +0.0072, Co +0.0023. That splits what two elements cause together equally between them, and would add up to the first part if second order were exact.", "Orbital moments are means over a site's atoms, projected on orthogonalised (Löwdin) atomic orbitals, in second variation, and positive where parallel to the atom's spin.", "The dipolar part is summed over the spin density of the run without spin–orbit coupling. It leaves out each atom's field on itself, taking an atom to be all the points that lie nearest to it.", "In its projected form, r²SCAN sees the spin density only along the direction that is being tested, so a tilt of the spins away from that direction has no exchange field.", "The finest k-mesh has 3,888 points. The directions' energies are summed on it by tetrahedra, which have no smearing but converge more slowly with the k-mesh. The density, the spin and orbital moments and the elements' shares have a Gaussian smearing of 0.1 eV. The PAW data and the cutoff, of 561 eV, are the defaults of the DFT code."]}, "run_times": {"this_property": ["r²SCAN single point (6 atoms, 486 k-points, spin-polarised): 14 s on 4 vCPUs (Intel Xeon).", "NumPy and SciPy, dipolar sum over the spin density: 3 s on 4 vCPUs (Intel Xeon).", "r²SCAN single point with force-theorem magnetic anisotropy, continued from the converged state (6 atoms, 486 k-points, 3,888-point k-mesh for the non-self-consistent bands, spin-polarised): 3.5 min on 4 vCPUs (Intel Xeon).", "Together these used 15 vCPU-minutes."]}}